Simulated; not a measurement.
{"formula": "Na2ZnSiO4", "space_group": "Pc", "property": "electric field gradients and quadrupole couplings", "method": {"name": "r²SCAN", "program": "dft", "known_error": "In our tests on 74 crystals, 83 quadrupole couplings of various elements lay typically 10% from the measured ones, and within 25% four times in five, though small ones can be far off."}, "notes": ["The gradients are for atoms at rest. Vzz is the tensor's principal value of largest size. A coupling is the size of eQVzz/h, for the isotope's tabulated quadrupole moment Q (Stone, IAEA, INDC(NDS)-0833, 2021). A site's number counts its element's sites in the structure's order.", "The remaining notes are on the crystal's structure and ground state.", "The gap in r²SCAN is typically 20 to 30% too narrow, by our tests."], "values": {"sites": {"Na1": {"Vzz_1e21_V_per_m2": -0.64, "asymmetry": 0.23, "Vzz_axis": "at 31° to its shortest bond (to O)", "isotope": "23Na", "quadrupole_coupling_size_MHz": 1.62, "highest_NQR_line_MHz": 0.816}, "Na2": {"Vzz_1e21_V_per_m2": -0.91, "asymmetry": 0.72, "Vzz_axis": "at 89° to its shortest bond (to O)", "isotope": "23Na", "quadrupole_coupling_size_MHz": 2.3, "highest_NQR_line_MHz": 1.24}, "Zn": {"Vzz_1e21_V_per_m2": 0.87, "asymmetry": 0.25, "isotope": "67Zn", "quadrupole_coupling_size_MHz": 2.56, "highest_NQR_line_MHz": 0.759}, "Si": {"Vzz_1e21_V_per_m2": -0.25, "asymmetry": 0.72}, "O1": {"Vzz_1e21_V_per_m2": 5.8, "asymmetry": 0.49, "isotope": "17O", "quadrupole_coupling_size_MHz": 3.59, "highest_NQR_line_MHz": 1.03}, "O2": {"Vzz_1e21_V_per_m2": 5.98, "asymmetry": 0.4, "isotope": "17O", "quadrupole_coupling_size_MHz": 3.7, "highest_NQR_line_MHz": 1.08}, "O3": {"Vzz_1e21_V_per_m2": 5.8, "asymmetry": 0.44, "isotope": "17O", "quadrupole_coupling_size_MHz": 3.59, "highest_NQR_line_MHz": 1.04}, "O4": {"Vzz_1e21_V_per_m2": 5.86, "asymmetry": 0.37, "isotope": "17O", "quadrupole_coupling_size_MHz": 3.63, "highest_NQR_line_MHz": 1.06}}}, "structure": {"cell": {"a": 5.234, "b": 5.447, "c": 8.751, "beta": 126.93}, "sites": [["Na", "2a", 0, 0.1836, 0], ["Na", "2a", 0.2597, 0.3223, 0.7552], ["Zn", "2a", 0.496, 0.188, 0.5058], ["Si", "2a", 0.7392, 0.3128, 0.2532], ["O", "2a", 0.0711, 0.2092, 0.4471], ["O", "2a", 0.4563, 0.2896, 0.28], ["O", "2a", 0.6291, 0.1584, 0.0613], ["O", "2a", 0.7904, 0.3976, 0.7258]], "relaxed_in": "r²SCAN", "starting_structure": "a measured one from the Crystallography Open Database"}, "ground_state": {"method": "r²SCAN", "program": "dft", "energy_above_hull_meV_per_atom": 0, "magnetic_order": "none"}, "run_times": {"this_property": ["r²SCAN single point with electric field gradients (16 atoms, 200 k-points): 8 s on 16 vCPUs (AMD EPYC)."]}}